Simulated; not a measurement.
{"formula": "PrSc3(BO3)4", "space_group": "C2/c", "property": "surface energy and band edges", "of": {"face": "(1 1 -1)", "termination": "O, with 2 O at 0.67 Å beneath it as cut"}, "method": {"name": "r²SCAN on a slab, with HSE06 for the band edges that are marked so", "program": "our DFT code", "known_error": "In our tests on ten faces, ionisation energies were on average 0.4 eV off in HSE06 and 0.8 in r²SCAN, and up to 1.1 and 1.7 too low (MgO), and seven faces' affinities 0.3 and 0.4 eV off on average, and up to 0.9 and 1.2; the surface energy is untested."}, "notes": ["The band edges are the crystal's own, and leave out the face's states in the gap.", "The cut breaks 7.9 Sc–O (2.06 to 2.14 Å) and 2.6 Pr–O (2.47 Å) bonds per nm², for the two new faces together.", "The band edges leave out the 4f levels of Pr, which may really lie in the gap and set the ionisation energy or the affinity.", "The slab is bare and stoichiometric. A learned potential (PET-OMat) chose its cut and starting positions, from which r²SCAN relaxed it, with its middle held. A reconstruction may have been missed.", "The remaining notes are on the crystal's structure and ground state.", "Pr is calculated as trivalent, with its 4f electrons held in the core, so their moment and levels are left out. Its PAW file is pslibrary's, regenerated with an added f projector that was set by agreement with VASP.", "Pr's filled 4f level can really lie above the anions' bands, and narrow the gap greatly.", "The gap in r²SCAN is usually too narrow, unless a real 4f level lies inside it."], "structure": {"cell": {"a": 7.723, "b": 9.862, "c": 12.039, "beta": 105.2}, "sites": [["Pr", "4e", 0, 0.0347, 0.25], ["Sc", "4e", 0, 0.5745, 0.25], ["Sc", "8f", 0.0479, 0.2503, 0.5251], ["B", "8f", 0.2018, 0.3042, 0.2261], ["B", "8f", 0.2456, 0.0246, 1.0001], ["O", "8f", 0.069, 0.2364, 0.1483], ["O", "8f", 0.0982, 0.0903, 0.9323], ["O", "8f", 0.1117, 0.4051, 0.9317], ["O", "8f", 0.1617, 0.2716, 0.7053], ["O", "8f", 0.2026, 0.4422, 0.2402], ["O", "8f", 0.2468, 0.1151, 0.4949]], "relaxed_in": "r²SCAN", "starting_structure": "a measured one from the Crystallography Open Database", "slab": {"atoms": 120, "thickness_A": 17.4, "surface_cell": {"a": 6.26, "b": 12.48, "gamma": 77.0}}}, "values": {"surface_energy_J_per_m2": 0.91, "ionisation_energy_eV": 7.01, "electron_affinity_eV": 1.97, "ionisation_energy_hse06_eV": 7.83, "electron_affinity_hse06_eV": 1.37, "gap_at_face_eV": 4.12, "filled_surface_states_above_valence_top_eV": 0.57, "empty_surface_states_below_conduction_bottom_eV": 0.35, "tensile_surface_stress_averaged_over_directions_N_per_m": 1.8, "outer_atoms_move_out_from_slab_middle_A": {"O": -0.1}}, "ground_state": {"method": "r²SCAN", "program": "our DFT code", "energy_above_hull_meV_per_atom": 0, "magnetic_order_without_4f_moments": "none"}, "notes_on_the_results": {"notes": ["Another cut of this face gives 0.92 J/m²."]}, "run_times": {"this_property": ["The learned potential PET-OMat, first guess at the structure, which DFT may not use (40 atoms): 15 s on 4 vCPUs (AMD EPYC).", "The learned potential PET-OMat, screening and relaxations of candidate slabs, 4 runs: from 10 s (at most 128 atoms) to 29 min (at most 128 atoms, 13 faces) on 16 vCPUs, summing to 35 min.", "Our DFT code, r²SCAN relaxation in a fixed cell, 10 runs (cell with vacuum): from 23 s (40 atoms, 9 k-points, 9 steps) to 4.0 min (240 atoms, 2 k-points, 8 steps) on 16 vCPUs, summing to 15 min.", "Our DFT code, r²SCAN single point, 18 runs: from 10 s (40 atoms, 60 k-points) to 2.9 min (240 atoms, 6 k-points, cell with vacuum) on 16 vCPUs, summing to 19 min.", "Our DFT code, r²SCAN single point (40 atoms, 4 k-points, cell with vacuum): 35 s on 4 vCPUs (Intel Xeon).", "Our DFT code, r²SCAN single point with band energies, 5 runs (cell with vacuum): from 1.7 min (80 atoms, 16 k-points, bands at 20 k-points) to 7.0 min (240 atoms, 6 k-points, bands at 12 k-points) on 16 vCPUs (Intel Xeon), summing to 19 min.", "Our DFT code, r²SCAN single point with band energies, 2 runs (40 atoms, bands at 1 k-point): 18 s (12 k-points) and 22 s (18 k-points) on 4 vCPUs (Intel Xeon).", "Our DFT code, HSE06 single point with band energies (40 atoms, 12 k-points, bands at 1 k-point): 3.1 min on 16 vCPUs (Intel Xeon).", "Our DFT code, HSE06 single point, 3 runs (cell with vacuum): from 6.4 min (40 atoms, 4 k-points) to 29 min (80 atoms, 2 k-points) on 16 vCPUs (Intel Xeon), summing to 55 min.", "Our DFT code, HSE06 single point, 2 runs (160 atoms, 2 k-points, cell with vacuum): 67 min to 2.8 h each on 32 vCPUs (Intel Xeon).", "Together these used 164 vCPU-hours.", "These runs were for 5 cuts of its faces together."]}}